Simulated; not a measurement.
{"formula": "Ni12ZnSn3", "space_group": "P4/mmm", "property": "Mössbauer parameters", "of": {"nucleus": "119Sn"}, "method": {"name": "r²SCAN", "program": "dft", "known_error": "In our tests its isomer shifts missed 27 measured ones by 0.12 mm/s on average, and its splittings were typically a quarter off, and too large for tin(II)."}, "notes": ["The parameters are for atoms at rest. Velocities are for the γ ray of 23.87 keV. The splitting has the sign of eQVzz, for the excited level's tabulated quadrupole moment Q of −132 mb (Stone, IAEA, INDC(NDS)-0833, 2021). A site's number counts its element's sites in the structure's order.", "The hyperfine field rests on the calculated magnetic order, leaves out its orbital and dipolar parts, and isn't given as a value. At Sb in Pd₂MnSb it was 15% too large (Phys. Rev. C 13, OSTI 7362589).", "The isomer shift is against CaSnO₃ or SnO₂, from the density at the nucleus by a straight line that is fitted to the measured shifts of 27 sites. How well it ranks similar crystals hasn't been tested.", "Spin–orbit coupling is left out, which can move the gradients at and beside Sn. In our tests it moved some heavy elements' by next to nothing, and Bi's in Bi₂Se₃ by over half.", "The gradients are those of the magnetic state, whose order, uneven filling of the orbitals or slight distortion can give a site a gradient or an asymmetry that the structure's symmetry forbids.", "The remaining notes are on the crystal's structure and ground state.", "r²SCAN can give a metal moments that are too large, or that the real one lacks, and can choose the wrong order."], "caution": "The crystal's structure or ground state is in some doubt; see the notes after the results.", "values": {"sites": {"Sn1": {"isomer_shift_mm_per_s": 1.4, "quadrupole_splitting_mm_per_s": -0.01, "Vzz_1e21_V_per_m2": 0.112, "asymmetry": 0, "Vzz_axis": "along c", "contact_hyperfine_field_T": null}, "Sn2": {"isomer_shift_mm_per_s": 1.39, "quadrupole_splitting_mm_per_s": -0.05, "Vzz_1e21_V_per_m2": 0.65, "asymmetry": 0, "Vzz_axis": "along c", "contact_hyperfine_field_T": null}}, "mean_isomer_shift_mm_per_s": 1.39}, "structure": {"cell": {"a": 3.668, "c": 14.48}, "sites": [["Ni", "1a", 0, 0, 0], ["Ni", "1b", 0, 0, 0.5], ["Ni", "2g", 0, 0, 0.2455], ["Ni", "4i", 0, 0.5, 0.1149], ["Ni", "4i", 0, 0.5, 0.3716], ["Zn", "1c", 0.5, 0.5, 0], ["Sn", "1d", 0.5, 0.5, 0.5], ["Sn", "2h", 0.5, 0.5, 0.2423]], "relaxed_in": "r²SCAN", "starting_structure": "a calculated one, made by putting other elements into a structure from the Materials Project or the Crystallography Open Database and relaxing it with the learned potential PET-OMat"}, "ground_state": {"method": "r²SCAN", "program": "dft", "energy_above_hull_meV_per_atom": 16, "magnetic_order": "ferromagnetic", "kind_of_order_is_decided_in_this_method": false}, "notes_on_the_results": {"notes": ["At Sn1 the calculation gives a contact hyperfine field of −0.5 T, counted as positive along the crystal's net spin moment.", "At Sn2 the calculation gives a contact hyperfine field of +2.1 T, counted as positive along the crystal's net spin moment.", "By Löwdin's projections, Sn1's valence shell holds 1.47 s and 3.03 p electrons, of which the p orbital along the axis of Vzz holds 1.02 electrons, and the two across it 1.01 each on average; Sn2's valence shell holds 1.47 s and 3.08 p electrons, of which the p orbital along the axis of Vzz holds 1.04 electrons, and the two across it 1.02 each on average. These counts move charge from anions to cations, so they compare only between sites with like neighbours, and to about 0.03 electron. In our tests an imbalance of under 0.2 electron followed the gradient poorly. In a few test crystals an s electron was worth about +3.6 mm/s of shift, and a p electron −0.4.", "The remaining notes are on the crystal's structure and ground state.", "The magnetic order is undecided, since the lowest states are too close to rank with confidence."]}, "run_times": {"this_property": ["r²SCAN single point with electric field gradients, 2 runs (16 atoms, spin-polarised): 42 s (484 k-points) and 2.1 min (972 k-points) on 16 vCPUs.", "r²SCAN single point (16 atoms, 1,296 k-points, spin-polarised): 4.6 min on 16 vCPUs (Intel Xeon).", "Together these used 2.0 vCPU-hours."]}}